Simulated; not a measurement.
{"formula": "Cr2Te2Se", "space_group": "R-3m", "property": "effective masses", "method": {"name": "r²SCAN+rVV10 without spin–orbit coupling or phonons, as the bare bands' conductivity masses, averaged over each edge's carriers at 300 K", "program": "The DFT code and BoltzTraP2 26.3.1", "known_error": "We have no test on magnets, whose masses depend strongly on the functional."}, "notes": ["A carrier's mass is the harmonic mean over directions.", "The distance to the next band is the least at one k-point, among the states within 0.1 eV of the edge.", "The moments are held in their order, which a real crystal may have lost at 300 K. Another order, even of nearly the same energy, can halve or double a heavy mass.", "Coordinates of k are in the reciprocal axes of the conventional cell.", "The remaining notes are on the crystal's structure and ground state.", "Without a U, the gap in r²SCAN+rVV10 of a compound with moments on an open d shell can be several times too narrow.", "With spin–orbit coupling a gap in r²SCAN+rVV10 is usually too narrow, so it needn't be nearer the real one than the gap without.", "r²SCAN+rVV10 can choose the wrong magnetic order, or give one to a crystal that really has none."], "caution": "Some of these results are doubtful; see the notes after them.", "values": {"electron_mass_mₑ": 1.1, "electron_masses_by_direction_mₑ": {"in the ab plane": 1.0, "along c": 1.3}, "electron_density_of_states_mass_mₑ": 3.6, "effective_density_of_conduction_states_at_300_K_per_cm3": 1.7e+20, "conduction_bottom_at": "near k = (0.25, 0.25, 0)", "distance_to_the_next_conduction_band_of_its_spin_eV": 0.26, "hole_mass_mₑ": 0.56, "hole_masses_by_direction_mₑ": {"in the ab plane": 1.4, "along c": 0.25}, "hole_density_of_states_mass_mₑ": 1.7, "effective_density_of_valence_states_at_300_K_per_cm3": 5.8e+19, "valence_top_at": "near k = (0.06, 0.01, 0)", "distance_to_the_next_valence_band_of_its_spin_eV": 0.02}, "structure": {"cell": {"a": 3.802, "c": 28.429}, "sites": [["Cr", "6c", 0, 0, 0.3864], ["Te", "6c", 0, 0, 0.2259], ["Se", "3a", 0, 0, 0]], "relaxed_in": "r²SCAN+rVV10", "starting_structure": "a calculated one from the Alexandria database"}, "ground_state": {"method": "r²SCAN+rVV10", "program": "dft", "energy_above_hull_meV_per_atom": 52, "magnetic_order": "antiferromagnetic"}, "notes_on_the_results": {"notes": ["Spin–orbit coupling, which is left out, takes much of r²SCAN+rVV10's gap, so the real masses may be far from these, and even several times lighter.", "The real crystal may be a metal, without these band edges."]}, "run_times": {"this_property": ["r²SCAN+rVV10 single point with band energies, 6 runs (5 atoms, 432 k-points, spin-polarised): from 10 s (bands at 83 k-points) to 17 s (bands at 320 k-points) on 16 vCPUs (AMD EPYC), summing to 80 s.", "r²SCAN+rVV10 single point with band energies (5 atoms, 432 k-points, bands at 2 k-points, spin-polarised): 16 s on 4 vCPUs (AMD EPYC).", "BoltzTraP2, band interpolation and Boltzmann transport (5 atoms, 10 bands, 643 irreducible k-points): 48 s on 4 vCPUs (Intel Xeon).", "Together these used 26 vCPU-minutes."]}}